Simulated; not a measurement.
{"material": "amorphous SiO₂/largely crystalline HfO₂ with an oxide layer of 75% Ti and 25% Ge", "family": "dipole layers between amorphous silica and largely crystalline hafnia", "design": {"dopant": "Ti", "codopant": "Ge", "share": 25}, "added_cations_1e14_per_cm2": {"Ge": 1.81, "Ti": 5.44}, "method": "Learned potentials made this structure. NEP89 quenched the two films, and PET-MAD relaxed them, and then, with every mass set to 25 u, melted the middle of the stack at 5000 K, held it at 3200 K for 4.5 ps, cooled it to 1400 K in 9 ps and then to 100 K, and relaxed it. r²SCAN at 500 eV (PAW, Γ point, dipole correction) then relaxed it for up to 12 steps, towards 0.12 eV/Å. Atoms tagged 0 stayed where the potentials put them, and those tagged 2 moved as one body. The undoped stacks' and crystalline oxides' values were calculated beforehand in the DFT code, with the same PAW files. A threshold shift is the vacuum step of a blank, which is the same stack with a layer of HfO₂, less this stack's.", "check_against_measurements": "This method missed its check: for six elements, differences between mean shifts were 0.32 V off, where 0.25 was allowed and predicting no change gives 0.44. That supports a large change's direction, and not its size. The other quantities are unchecked. No measured shift was compared for Ge. Measured with Ti alone, in other stacks: about +0.25 V for 1 nm of its oxide (Maeng et al., Applied Physics Letters 96, 082905, 2010).", "limits": "There is no silicon channel, gate metal or fixed charge, and the layer was put at the interface by hand. The potentials have no explicit long-range electrostatics. PET-MAD's energies favour large dipoles more than r²SCAN's do, so it probably exaggerates differences between layers. The slab's free faces can set its gap. The melt's height is fixed by an assumed volume for each oxide, which the added thickness mostly repeats.", "note": "This is one small glass. Its step scatters from glass to glass by 0.6 to 1.2 V, depending on the layer, so only the mean of many is a prediction. A state's shares are as the DFT code divides it among the atoms, and another division would give other shares.", "zero_of_the_shifts": "The blank only adds HfO₂ to HfO₂, which should shift nothing, yet its vacuum step lies 0.26 ± 0.05 V from that of the stack with no layer, for an unknown cause. So the zero of these shifts is unsure by about that much, and those from the blank were mostly more negative than the measured ones. This layer's mean shift is negative from the blank and positive from the stack with no layer, so the calculation doesn't show which way it moves a threshold.", "threshold_shift_of_all_cells_V": {"mean": -0.078, "standard_error": 0.054, "cells": 124, "mean_from_the_stack_with_no_layer": 0.187}, "r2SCAN": {"vacuum_step_hafnia_less_silica_eV": -0.994, "slab_gap_eV": 3.025, "highest_filled_state_shares": {"Si": 0.0, "O": 0.94, "Hf": 0.05, "Ti": 0.0, "Ge": 0.0}, "lowest_empty_state_shares": {"Si": 0.0, "O": 0.22, "Hf": 0.01, "Ti": 0.76, "Ge": 0.0}, "threshold_shift_V": -0.801, "largest_force_left_eV_per_angstrom": 0.091, "dopants": {"Ge": {"effective_coordination_number": 3.93, "oxygen_bond_angstrom": 1.749, "share_of_its_oxygens_on_Si": 0.38, "share_of_its_oxygens_on_Hf": 0.38}, "Ti": {"effective_coordination_number": 4.26, "oxygen_bond_angstrom": 1.863, "share_of_its_oxygens_on_Si": 0.19, "share_of_its_oxygens_on_Hf": 0.52}}, "Si_O_Si_bridges": 45, "oxygens_on_one_Si": 6, "O_O_bonds": 0}, "structure_from_the_learned_potentials": {"cell_angstrom": [10.5, 10.5, 29.0], "elements": "Si O O Si O O Si O O O O O O O O O O O Si Si O Si O O O O Si Si O O Si O O Si Si O Si O Si Si O O O O Si Si O O O O O O O Si Si O O O Si Si Si O O Si O O O Si O O O Si O O O O Hf O O O O Hf O O O O Hf O O O O O O Hf O Hf O O Hf O O O O Hf Hf Hf Hf Hf O Hf Hf Hf Hf O Hf Hf Hf O Hf O O O O Hf O Hf O O O O O O O O O O Hf O O Hf O Hf O O Ti O Ti Ti Ge O O O O Ti O O O O O O Ti Ge O O O Ti O O", "tags": "001001101000110110010000100110111011001001111000011011011100100101110101111211211112112222121222212212221121211121221122111221112212122211222112111111111111111111111111", "positions_angstrom": [[9.808, 4.388, 6.076], [6.827, 3.411, 7.87], [9.385, 4.754, 14.541], [0.954, 9.727, 6.524], [6.502, 7.398, 5.528], [5.049, 6.764, 9.862], [2.97, 4.497, 9.293], [2.878, 5.903, 8.432], [8.724, 7.485, 9.844], [0.759, 0.532, 5.538], [5.803, 4.938, 6.08], [9.678, 7.114, 7.532], [5.437, 5.447, 12.205], [4.127, 0.773, 11.583], [9.866, 4.404, 7.691], [3.033, 8.322, 9.313], [9.488, 1.039, 11.871], [4.779, 7.23, 7.365], [6.358, 0.833, 6.512], [8.396, 0.119, 11.157], [8.28, 4.0, 5.682], [10.03, 7.358, 5.968], [0.396, 3.266, 5.584], [7.738, 0.859, 7.41], [6.544, 4.226, 10.269], [0.888, 8.255, 5.842], [6.811, 3.658, 6.274], [9.978, 6.794, 10.666], [2.106, 9.761, 11.246], [4.859, 0.7, 7.228], [0.028, 4.068, 9.12], [3.477, 7.444, 11.744], [5.569, 2.758, 12.199], [3.263, 0.778, 7.662], [5.82, 3.328, 9.113], [3.013, 4.74, 10.901], [3.914, 7.117, 8.708], [10.159, 9.804, 7.546], [5.568, 1.425, 11.277], [6.037, 6.415, 6.723], [4.265, 3.652, 8.689], [8.608, 2.232, 14.676], [5.745, 1.826, 9.717], [1.594, 3.746, 8.914], [5.021, 6.858, 11.48], [0.844, 1.93, 6.388], [7.196, 6.24, 7.882], [6.655, 10.052, 5.531], [10.175, 5.834, 5.402], [1.545, 1.763, 11.303], [10.288, 5.376, 10.041], [2.39, 1.992, 6.952], [0.875, 7.589, 10.785], [2.688, 0.71, 10.826], [7.415, 8.677, 5.925], [8.648, 9.212, 11.907], [9.953, 2.871, 10.062], [3.03, 0.89, 9.259], [9.21, 0.554, 8.057], [8.287, 7.394, 8.3], [10.492, 2.227, 11.461], [6.299, 2.237, 5.667], [8.869, 8.301, 5.281], [2.36, 8.247, 10.802], [10.222, 1.77, 7.588], [7.725, 4.028, 12.724], [6.857, 0.481, 11.538], [6.357, 4.13, 11.884], [7.6, 8.695, 7.567], [8.822, 0.185, 9.592], [2.43, 9.941, 7.192], [8.96, 3.46, 13.679], [9.812, 2.847, 19.934], [9.198, 6.672, 12.139], [6.368, 5.588, 20.101], [6.262, 9.148, 23.708], [6.281, 4.27, 18.54], [8.486, 0.884, 17.833], [2.764, 9.151, 23.71], [8.106, 8.458, 17.787], [9.829, 8.159, 19.622], [9.742, 9.747, 18.235], [3.055, 3.397, 16.456], [4.509, 6.745, 21.706], [0.967, 5.645, 12.964], [2.899, 8.063, 19.287], [4.507, 2.748, 23.282], [9.76, 6.709, 23.667], [1.011, 9.47, 21.897], [2.761, 3.896, 23.72], [4.656, 1.725, 14.975], [6.258, 1.455, 23.653], [4.571, 5.394, 18.203], [2.761, 0.085, 22.176], [1.003, 1.5, 21.697], [6.263, 0.086, 22.18], [4.507, 1.495, 21.696], [6.112, 8.039, 19.549], [9.762, 0.09, 22.183], [9.762, 9.153, 23.715], [9.612, 5.625, 20.088], [4.512, 9.468, 21.891], [8.011, 1.499, 21.701], [4.512, 8.002, 23.286], [1.221, 1.829, 19.573], [7.995, 1.756, 19.634], [1.008, 2.748, 23.287], [2.597, 4.519, 18.078], [6.256, 3.896, 23.71], [1.147, 7.173, 19.653], [7.9, 7.175, 19.592], [9.743, 4.353, 18.589], [8.014, 8.002, 23.287], [4.198, 0.308, 17.604], [6.259, 5.336, 22.186], [2.759, 5.337, 22.192], [4.509, 6.919, 19.637], [6.681, 0.223, 15.943], [1.011, 8.004, 23.292], [9.759, 1.457, 23.657], [3.063, 2.892, 19.316], [0.82, 5.872, 18.121], [7.759, 5.87, 17.936], [9.761, 5.339, 22.193], [8.014, 6.748, 21.705], [2.422, 10.049, 16.939], [9.608, 0.287, 20.03], [6.326, 0.423, 20.009], [8.012, 4.222, 21.9], [8.015, 9.47, 21.894], [0.929, 8.54, 17.52], [2.761, 6.709, 23.663], [0.897, 3.334, 18.099], [2.757, 1.454, 23.648], [1.01, 4.223, 21.905], [6.264, 6.706, 23.657], [7.775, 7.198, 16.342], [5.53, 2.435, 17.677], [4.506, 4.219, 21.895], [8.009, 2.75, 23.287], [9.758, 3.899, 23.719], [4.609, 1.461, 19.555], [2.635, 5.594, 20.035], [1.007, 6.75, 21.709], [2.96, 2.386, 15.039], [9.509, 10.01, 16.002], [1.017, 7.072, 16.418], [10.088, 6.375, 14.022], [7.854, 7.853, 12.585], [2.821, 0.487, 20.093], [2.644, 3.465, 13.568], [8.233, 7.532, 14.252], [10.257, 3.204, 12.715], [2.646, 5.065, 12.785], [3.227, 8.504, 15.91], [0.91, 7.485, 14.663], [2.624, 6.023, 16.504], [3.633, 6.11, 14.003], [5.828, 6.923, 15.924], [9.735, 6.547, 16.128], [8.419, 0.841, 15.966], [5.323, 1.172, 16.473], [6.196, 7.863, 12.044], [6.19, 2.943, 19.995], [0.973, 0.477, 18.113], [4.005, 6.89, 15.561], [2.093, 0.818, 15.513], [8.058, 3.364, 18.156]]}, "structure_after_r2SCAN": {"cell_angstrom": [10.5, 10.5, 29.0], "elements": "Si O O Si O O Si O O O O O O O O O O O Si Si O Si O O O O Si Si O O Si O O Si Si O Si O Si Si O O O O Si Si O O O O O O O Si Si O O O Si Si Si O O Si O O O Si O O O Si O O O O Hf O O O O Hf O O O O Hf O O O O O O Hf O Hf O O Hf O O O O Hf Hf Hf Hf Hf O Hf Hf Hf Hf O Hf Hf Hf O Hf O O O O Hf O Hf O O O O O O O O O O Hf O O Hf O Hf O O Ti O Ti Ti Ge O O O O Ti O O O O O O Ti Ge O O O Ti O O", "tags": "001001101000110110010000100110111011001001111000011011011100100101110101111211211112112222121222212212221121211121221122111221112212122211222112111111111111111111111111", "positions_angstrom": [[9.808, 4.388, 6.076], [6.827, 3.411, 7.87], [9.463, 5.046, 14.472], [0.954, 9.727, 6.524], [6.502, 7.398, 5.528], [5.058, 6.792, 9.844], [2.985, 4.518, 9.32], [2.878, 5.903, 8.432], [8.729, 7.502, 9.831], [0.759, 0.532, 5.538], [5.803, 4.938, 6.08], [9.678, 7.114, 7.532], [5.417, 5.546, 12.203], [4.168, 0.898, 11.604], [9.866, 4.404, 7.691], [3.059, 8.352, 9.292], [9.536, 1.172, 11.907], [4.779, 7.23, 7.365], [6.358, 0.833, 6.512], [8.453, 0.255, 11.172], [8.28, 4.0, 5.682], [10.03, 7.358, 5.968], [0.396, 3.266, 5.584], [7.738, 0.859, 7.41], [6.509, 4.336, 10.231], [0.888, 8.255, 5.842], [6.811, 3.658, 6.274], [10.025, 6.854, 10.629], [2.175, 9.834, 11.244], [4.859, 0.7, 7.228], [0.057, 4.112, 9.114], [3.493, 7.511, 11.725], [5.672, 2.872, 12.221], [3.263, 0.778, 7.662], [5.823, 3.369, 9.115], [3.048, 4.833, 10.908], [3.914, 7.117, 8.708], [10.159, 9.804, 7.546], [5.627, 1.525, 11.325], [6.037, 6.415, 6.723], [4.265, 3.652, 8.689], [8.597, 2.573, 14.515], [5.802, 1.886, 9.756], [1.617, 3.758, 8.928], [5.038, 6.944, 11.451], [0.844, 1.93, 6.388], [7.196, 6.24, 7.882], [6.655, 10.052, 5.531], [10.175, 5.834, 5.402], [1.587, 1.846, 11.3], [10.359, 5.44, 10.014], [2.39, 1.992, 6.952], [0.891, 7.697, 10.715], [2.737, 0.793, 10.838], [7.415, 8.677, 5.925], [8.731, 9.306, 11.795], [9.968, 2.928, 10.051], [3.064, 0.912, 9.26], [9.21, 0.554, 8.057], [8.287, 7.394, 8.3], [10.544, 2.347, 11.462], [6.299, 2.237, 5.667], [8.869, 8.301, 5.281], [2.382, 8.323, 10.776], [10.222, 1.77, 7.588], [7.798, 4.318, 12.599], [6.918, 0.584, 11.602], [6.38, 4.269, 11.849], [7.6, 8.695, 7.567], [8.848, 0.29, 9.605], [2.43, 9.941, 7.192], [9.035, 3.793, 13.562], [9.731, 3.566, 19.734], [9.252, 6.777, 12.096], [6.241, 6.259, 19.832], [6.223, 9.863, 23.486], [6.227, 4.913, 18.274], [8.479, 1.488, 17.62], [2.725, 9.866, 23.488], [8.103, 9.026, 17.653], [9.772, 8.858, 19.539], [9.717, 10.34, 18.077], [3.048, 3.717, 16.454], [4.47, 7.46, 21.484], [1.088, 5.94, 12.979], [2.87, 8.797, 18.996], [4.468, 3.463, 23.06], [9.721, 7.424, 23.445], [0.972, 10.185, 21.675], [2.721, 4.611, 23.498], [4.665, 2.181, 14.873], [6.219, 2.17, 23.431], [4.494, 6.131, 17.76], [2.722, 0.8, 21.955], [0.964, 2.215, 21.475], [6.224, 0.801, 21.958], [4.467, 2.21, 21.475], [6.062, 8.716, 19.342], [9.723, 0.804, 21.961], [9.723, 9.868, 23.493], [9.576, 6.325, 19.862], [4.472, 10.183, 21.669], [7.972, 2.214, 21.479], [4.473, 8.717, 23.065], [1.097, 2.439, 19.36], [7.942, 2.435, 19.404], [0.969, 3.462, 23.065], [2.505, 5.07, 17.915], [6.216, 4.611, 23.488], [1.072, 7.844, 19.421], [7.854, 7.832, 19.397], [9.674, 5.034, 18.362], [7.974, 8.717, 23.066], [4.322, 0.788, 17.584], [6.22, 6.051, 21.964], [2.72, 6.052, 21.971], [4.478, 7.596, 19.392], [6.632, 0.624, 15.819], [0.972, 8.719, 23.07], [9.72, 2.172, 23.436], [2.986, 3.536, 19.199], [0.824, 6.474, 17.988], [7.778, 6.462, 17.77], [9.722, 6.054, 21.972], [7.975, 7.463, 21.483], [2.517, 10.367, 17.21], [9.63, 1.028, 19.814], [6.309, 1.124, 19.809], [7.972, 4.937, 21.678], [7.976, 10.186, 21.673], [0.82, 9.032, 17.454], [2.722, 7.424, 23.441], [0.803, 3.927, 17.886], [2.718, 2.169, 23.426], [0.971, 4.938, 21.683], [6.225, 7.421, 23.436], [7.853, 7.761, 16.18], [5.543, 3.003, 17.478], [4.467, 4.934, 21.673], [7.97, 3.465, 23.065], [9.719, 4.614, 23.497], [4.564, 2.129, 19.358], [2.668, 6.312, 19.802], [0.968, 7.465, 21.487], [2.919, 2.661, 15.075], [9.429, 10.376, 15.856], [1.151, 7.616, 16.208], [10.141, 6.702, 13.989], [7.894, 7.968, 12.44], [2.77, 1.111, 19.843], [2.612, 3.727, 13.57], [8.28, 7.791, 14.112], [10.326, 3.433, 12.627], [2.733, 5.316, 12.813], [3.094, 8.65, 16.113], [0.889, 7.977, 14.462], [2.395, 6.229, 16.164], [3.798, 6.39, 14.068], [5.925, 7.43, 15.81], [9.802, 6.981, 15.981], [8.362, 1.234, 15.794], [5.336, 1.644, 16.371], [6.239, 7.957, 11.917], [6.124, 3.652, 19.766], [0.952, 1.007, 17.953], [4.08, 7.108, 15.672], [2.288, 1.01, 15.622], [7.99, 4.0, 17.944]]}, "run_times": ["melt and quench of 2 cells with the learned potential PET-MAD, 64 runs (168 atoms): 2,078 to 5,121 s each on 4 vCPUs (AMD EPYC, Intel Xeon).", "r²SCAN relaxation, 128 runs (168 atoms): 101 to 669 s each on 16 vCPUs (AMD EPYC, Intel Xeon).", "HSE06 single point, 4 runs (168 atoms): 376 to 597 s each on 16 vCPUs (AMD EPYC)."]}